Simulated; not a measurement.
{"formula": "LiLuOSe", "space_group": "P4/nmm", "property": "spin–orbit splittings at the band edges", "method": {"name": "r²SCAN with spin–orbit coupling", "program": "dft", "known_error": "In our tests on 11 semiconductors with no atom heavier than tellurium, r²SCAN's split-off energies were typically 5% under the measured ones (in Carrier and Wei, arXiv:cond-mat/0403409), while its gaps are usually too narrow, and its spin splittings have had only one test against measurement (Sakano et al., arXiv:1205.3005)."}, "notes": ["The bands, and so the gap, were made self-consistent with spin–orbit coupling, with no atom moved.", "The crystal has an inversion, which with time reversal keeps every level twofold, so no band's spins are split.", "r²SCAN puts lutetium's filled 4f level too high, so it may form the valence top here or mix into it, where a real crystal's doesn't.", "The remaining notes are on the crystal's structure and ground state.", "The gap in r²SCAN is typically 20 to 30% too narrow, by our tests."], "structure": {"origin_choice": 2, "cell": {"a": 3.833, "c": 8.824}, "sites": [["Li", "2a", 0.75, 0.25, 0], ["Lu", "2c", 0.25, 0.25, 0.3788], ["O", "2b", 0.75, 0.25, 0.5], ["Se", "2c", 0.25, 0.25, 0.8164]], "relaxed_in": "r²SCAN", "starting_structure": "a calculated one from the Open Quantum Materials Database"}, "values": {"r²SCAN_gap_without_the_coupling_eV": 3.03, "r²SCAN_gap_with_the_coupling_eV": 2.96, "valence_top_at": "Γ", "conduction_bottom_at": "Γ", "valence_spin_splitting_meV": 0, "valence_spin_splitting_coefficient_α_eV_Å": 0, "conduction_spin_splitting_meV": 0, "conduction_spin_splitting_coefficient_α_eV_Å": 0}, "ground_state": {"method": "r²SCAN", "program": "dft", "energy_above_hull_meV_per_atom": 53, "magnetic_order": "none"}, "notes_on_the_results": {"notes": ["Without the coupling, neither edge is a threefold level that lies clear of the other bands, so no split-off energy is given."]}, "run_times": {"this_property": ["r²SCAN+SOC single point with band energies (8 atoms, 72 k-points, with a search for the band edges over many further k-points): 13 s on 16 vCPUs (Intel Xeon)."]}}